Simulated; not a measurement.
{"formula": "CsCuScCl5", "space_group": "C2/c", "property": "band gap", "method": {"name": "HSE06, without phonons or spin–orbit coupling, but for the values that name the coupling", "program": "dft", "known_error": "In our tests on 80 compounds of Cu or Ag, HSE06 missed the measured gap by 0.35 eV on average, and was usually too narrow."}, "notes": ["The remaining notes are on the crystal's structure and ground state.", "r²SCAN binds monovalent Cu in halides too weakly against divalent Cu and the metal, by 0.3 to 0.5 eV for each Cu atom in our tests against measurement. So it makes the real CuCl, CuBr and CuI unstable, and halides with less Cu too stable."], "values": {"band_gap_eV": 3.14, "gap_type": "direct", "valence_top_at": "Γ", "conduction_bottom_at": "Γ", "least_direct_gap_eV": 3.14, "band_gap_with_spin_orbit_eV": 3.1}, "structure": {"cell": {"a": 8.573, "b": 11.494, "c": 9.466, "beta": 110.27}, "sites": [["Cs", "4e", 0, 0.3504, 0.25], ["Cu", "4e", 0, 0.6886, 0.25], ["Sc", "4a", 0, 0, 0], ["Cl", "4e", 0, 0.062, 0.25], ["Cl", "8f", 0.0968, 0.1982, 0.5966], ["Cl", "8f", 0.2088, 0.4194, 0.9322]], "relaxed_in": "r²SCAN+rVV10", "starting_structure": "a calculated one from the Alexandria database"}, "ground_state": {"method": "r²SCAN+rVV10", "program": "dft", "energy_above_hull_meV_per_atom": 69, "band_gap_eV": 1.68, "magnetic_order": "none"}, "notes_on_the_results": {"notes": ["The gap with spin–orbit coupling is HSE06's, less the 0.04 eV that the coupling takes from the gap in r²SCAN on this structure."]}, "run_times": {"this_property": ["HSE06 single point with band energies (16 atoms, 24 k-points, bands at 2 k-points): 49 s on 16 vCPUs (Intel Xeon).", "r²SCAN single point (16 atoms, 24 k-points): 7 s on 4 vCPUs (AMD EPYC).", "r²SCAN single point (16 atoms, 96 k-points): 13 s on 16 vCPUs (Intel Xeon).", "r²SCAN single point with band energies (16 atoms, 24 k-points, bands at 55 k-points): 18 s on 16 vCPUs (Intel Xeon).", "r²SCAN single point with band energies (16 atoms, 24 k-points, bands at 5 k-points): 9 s on 4 vCPUs (AMD EPYC).", "r²SCAN+SOC single point with band energies (16 atoms, 24 k-points, with a search for the band edges over many further k-points): 33 s on 16 vCPUs (Intel Xeon).", "Together these used 31 vCPU-minutes.", "Of these, the runs added for a study of the band edges with spin–orbit coupling (methods run: r²SCAN, r²SCAN+SOC) used 18 vCPU-minutes.", "A calculation may also rest on runs that weren't added for it."]}}